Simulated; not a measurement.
{"formula": "Ba3MgTa2O9", "space_group": "P-3m1", "property": "point defect", "of": {"defect": "Li on Mg's site"}, "method": {"name": "DD-RSH-CAM supercell at one k-point, with the atoms held where r²SCAN left them after a search in PBEsol, and corrected for its size", "program": "VASP 6.6.1, with our DFT code for the band gap and the permittivities, and pydefect 0.10.1 for the correction", "known_error": "Four deep acceptors' levels were 0.4 to 1.2 eV deeper than measured."}, "notes": ["Charges from +3 to −1 were calculated, in a supercell of 90 atoms whose images lie 10.0 Å apart. There, at one mean-value k-point, away from Γ, VASP relaxed 15 defect structures with PBEsol, and then, with r²SCAN, the best at each charge that the defect held. A relaxation stops, often at its first step in the second functional, once it is predicted to gain under 4 meV more in the first or 8 meV in the second, and that gain is counted. One that runs out of steps may have up to 50 meV left. The size correction (after Kumagai and Oba) uses a static permittivity of 23 to 30 by axis.", "Only the nearest neighbours are listed, so longer bonds may be left out.", "The remaining notes are on the crystal's structure and ground state.", "In a wide-gap oxide of Ti, V, Nb, Ta, Mo or W, the gap in r²SCAN is typically 0 to 15% below the measured edge of absorption, by our tests."], "caution": "Some of these results are doubtful; see the notes after them.", "values": {"host_band_gap_eV": 6.1, "stable_charges": null, "transition_levels": [{"charges": "+2/-1", "above_valence_band_eV": null, "below_conduction_band_eV": null}]}, "structure": {"cell": {"a": 5.781, "c": 7.103}, "sites": [["Ba", "1a", 0, 0, 0], ["Ba", "2d", "1/3", "2/3", 0.3363], ["Mg", "1b", 0, 0, 0.5], ["Ta", "2d", "1/3", "2/3", 0.823], ["O", "3e", 0.5, 0, 0], ["O", "6i", 0.1719, 0.8281, 0.6752]], "relaxed_in": "r²SCAN", "starting_structure": "a measured one from the Crystallography Open Database"}, "ground_state": {"method": "r²SCAN", "program": "our DFT code", "energy_above_hull_meV_per_atom": 0, "magnetic_order": "none"}, "notes_on_the_results": {"notes": ["VASP then ran DD-RSH-CAM on four of the defect's structures and on the perfect cell, with the atoms held. Those are the states that were stable in r²SCAN or might become so, and the hybrid hasn't tested any other charge. The valence-band top is the perfect cell's highest level, moved by r²SCAN's step from its k-point to the true top, and the gap of 6.1 eV is DD-RSH-CAM's by our DFT code. These values leave out spin–orbit coupling, which narrows the ground state's gap by 0.09 eV. DD-RSH-CAM's share of exact exchange falls from 100% at short range to 24% at long range, which is the inverse of the crystal's electronic permittivity, and is half way between at 0.3 Å. Where a band edge is made of d levels whose shell isn't full, DD-RSH-CAM's gap can be far too wide: by 1 to 3 eV in the monoxides from MnO to NiO (Liu et al., 2020, J. Phys.: Condens. Matter 32, 015502). In our tests it is 0.7 eV too wide in TiO₂, whose shell is empty, and in LiCoO₂, whose cobalt has no moment, it is 6.5 eV where HSE06 gives 4.2.", "The study in r²SCAN has these doubts. The closed shell at a charge of +1 came out unstable beside a stable open one, from whose structure it wasn't started. So a lower form or spin of it may have been missed, and its energy and levels aren't settled. By this method a hole also traps itself in the perfect crystal, by 0.50 eV, so no more than the rest of its depth binds it to the defect. The hybrid ran only on its structures, so a level beside a charge of +1 isn't settled here either.", "As the Fermi level rises through the gap, the defect's charge seems to go from +2 to −1. (+2/−1) isn't settled, and came out 1.62 eV above the valence-band top and 4.48 eV below the conduction-band bottom. It takes more than one electron at once (negative U), and there the charge +1 lies 0.83 eV higher and 0 lies 0.11 eV higher.", "Counting from the valence-band top, the study from r²SCAN's energies, in HSE06's gap of 4.9 eV, has (+2/0) at 0.60 eV; (0/−1) at 0.67 eV. That puts (+2/0) 4.26 eV and (0/−1) 4.19 eV below HSE06's conduction-band bottom. That study's energy at a charge of 0 isn't plain r²SCAN's, whose self-interaction tends to spread a carrier. The trapped hole's energy is taken from its orbital, as calculated in the same structure without that carrier. Not all of that study's levels are settled.", "At a charge of −1, it has 6 O at 2.12 to 2.23 Å, where Mg had 6 O at 2.12 Å. At a charge of +2, with one unpaired electron and 90% of the atoms' spin on two O, it has 4 O at 1.90 to 2.00 Å, where Mg had 6 O at 2.12 Å (of which 2 O are now 2.34 to 2.44 Å away), and lies 0.5 Å off the site, and one O atom has moved 1.6 Å off its site, and two O have formed a bond of 1.37 Å.", "At a charge of +2, DD-RSH-CAM leaves a force of 3.4 eV/Å, net of any in the perfect cell, on an atom, so that state might gain up to some tenths of an eV by relaxing. With self-interaction taken out, the study in r²SCAN traps a hole 0.67 eV from the valence-band top, at a charge of 0. Methods can differ by half an eV or more on such a carrier, even on one structure."]}, "run_times": {"this_property": ["Our DFT code, r²SCAN DFPT permittivity and Born charges with their ground state (15 atoms, 4×4×4 k-mesh, further k-points of its own for the field's response): 39 s on 4 vCPUs (AMD EPYC).", "Our DFT code, RPA@r²SCAN dielectric matrix at one q-point with its ground state (15 atoms, 9 k-points, 857 empty bands, 150 eV screening cutoff): 18 s on 16 vCPUs (AMD EPYC).", "Our DFT code, DD-RSH-CAM single point (15 atoms, 36 k-points): 32 s on 16 vCPUs (AMD EPYC).", "Our DFT code, DD-RSH-CAM's screened stand-in single point with band energies (15 atoms, 36 k-points, bands at 1 k-point): 37 s on 16 vCPUs (AMD EPYC).", "Our DFT code, r²SCAN single point (15 atoms, 4×4×4 k-mesh): 9 s on 4 vCPUs (AMD EPYC).", "Our DFT code, HSE06 single point with band energies (15 atoms, 36 k-points, bands at 1 k-point): 26 s on 16 vCPUs (AMD EPYC).", "Our DFT code, r²SCAN single point with band energies (15 atoms, 100 k-points, bands at 4 k-points): 12 s on 4 vCPUs (AMD EPYC).", "Our DFT code, r²SCAN DFPT Γ-point phonons, permittivity and Born charges with their ground state (15 atoms, 4×4×4 k-mesh, further k-points of its own for the field's response): 30 s on 16 vCPUs (AMD EPYC).", "pydefect, finite-size charge corrections, 23 runs: 2 to 4 s each on 4 vCPUs, summing to 60 s.", "Its runs, timed or not, include those on the perfect crystal, and the semilocal search for the defect's structures."]}}